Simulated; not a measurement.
{"formula": "Rb3LiCu2Cl8", "space_group": "C2/m", "property": "magnetic ground state among collinear orders", "method": {"name": "r²SCAN+rVV10", "program": "dft", "known_error": "On insulators without a U in our tests, it told rightly whether a magnet has a net moment or is an antiferromagnet in 124 of 135, missed measured ordered moments by 0.4 μB on average, and gave an order to 9 of 22 that really have none. Its competing phases and elements may have used any of our builds. Put on one zero, their energies agreed within 0.13 meV per atom in nine of ten, but about one magnetic run in fifty ended in another state."}, "notes": ["The moments are spins alone, and a site's is that within a sphere whose radius is about 0.4 of its atom's shortest bond.", "A label such as Cl2 counts that element's sites, in the structure's order.", "Without a U, the gap in r²SCAN+rVV10 of a compound with moments on an open d shell can be several times too narrow."], "caution": "Some of these results are doubtful; see the notes after them.", "structure": {"cell": {"a": 11.825, "b": 7.052, "c": 8.963, "beta": 95.02}, "sites": [["Rb", "2a", 0, 0, 0], ["Rb", "4i", 0.3472, 0, 0.6289], ["Li", "2c", 0, 0, 0.5], ["Cu", "4i", 0.3185, 0, 0.2131], ["Cl", "4i", 0.1629, 0, 0.3324], ["Cl", "4i", 0.3481, 0, 0.9784], ["Cl", "8j", 0.0926, 0.2369, 0.6863]], "relaxed_in": "r²SCAN+rVV10", "starting_structure": "a calculated one from the Alexandria database"}, "values": {"magnetic_order": "antiferromagnetic", "kind_of_order_is_decided_in_this_method": true, "net_moment_μB_per_formula_unit": 0.0, "site_moments_μB": {"Cu": [0.58, -0.58], "Cl2": [0.09, -0.09], "Cl3": [0.05, -0.05], "Cl1": [0.07, -0.07]}, "list_of_orders_from_another_structure_or_filling": [{"order": "parallel spins", "energy_meV_per_magnetic_atom": 0}, {"order": "spins opposed in all of the Cu–Cu pairs at 5.47 Å and none at 6.60 Å", "energy_meV_per_magnetic_atom": 0.8}, {"order": "spins opposed in none of the Cu–Cu pairs at 5.47 Å and all at 6.60 Å", "energy_meV_per_magnetic_atom": 1.3}, {"order": "spins opposed in all of the Cu–Cu pairs at 5.47 Å and all at 6.60 Å", "energy_meV_per_magnetic_atom": 2.1}, {"order": "the ground state's order (spins opposed in 2/3 of the Cu–Cu pairs at 5.47 Å and 2/3 at 6.60 Å)", "energy_meV_per_magnetic_atom": 43}]}, "ground_state": {"method": "r²SCAN+rVV10", "program": "dft", "energy_above_hull_meV_per_atom": 72}, "notes_on_the_results": {"notes": ["By their coarse meshes of k-points, the list's energies can be several meV off.", "The runs in the list of orders had another structure, spin state or filling of the orbitals than the ground state, so their energies don't measure the coupling of its spins.", "The crystal's relaxation began in space group P-3m1 with 14 atoms in the primitive cell, and didn't keep that symmetry.", "Spins are opposed in all of the Cu–Cu pairs at 5.34 Å and in none at 5.99 Å. The spins form alternating (010) layers, 3.5 Å apart.", "This is the lowest state found from 12 collinear starts. The list's distances and energies, per Cu, are from rougher runs with fewer k-points, on the structure to which parallel spins first relaxed. With the two compared states relaxed and with the full k-points, this state lies 2.3 meV per Cu below parallel spins. The list leaves out further states, from +18.6 up.", "This order ends lower than in the list, after a relaxation that strains the crystal by up to 5.3% and shifts atoms by up to 0.20 Å.", "Parallel spins gain 51 meV per Cu on leaving the crystal's symmetry, under which the electrons share a degenerate level's orbitals equally. That comes from filling some of those orbitals rather than others, together with the distortion, and mostly from the filling if the atoms hardly move. The comparison of the orders allows for it."]}}